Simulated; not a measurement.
{"formula": "Sc2In4O9", "space_group": "P-3c1", "property": "point defect", "of": {"defect": "In on Sc's site"}, "method": {"name": "DD-RSH-CAM supercell at one k-point, with the atoms held where r²SCAN left them after a search in PBEsol, and corrected for its size", "program": "VASP 6.6.1, with our DFT code for the band gap and the permittivities, and pydefect 0.10.1 for the correction", "known_error": "This sort of defect wasn't checked systematically, but donors' levels deeper than 0.1 eV were 0.4 eV from measured ones on average, and anion vacancies' 0.2 eV."}, "notes": ["Charges from +2 to −2 were calculated, in a supercell of 120 atoms whose images lie 10.9 Å apart. There, at one mean-value k-point, away from Γ, VASP relaxed 16 defect structures with PBEsol, and then, with r²SCAN, the best at each charge that the defect held. A relaxation stops, often at its first step in the second functional, once it is predicted to gain under 4 meV more in the first or 8 meV in the second, and that gain is counted. One that runs out of steps may have up to 50 meV left. The size correction (after Kumagai and Oba) uses a static permittivity of 13.3 to 15.8 by axis.", "An electron that might trap itself beside it wasn't sought. Only the nearest neighbours are listed, so longer bonds may be left out.", "In our tests on nine oxides of Zn, Cd or main-group metals, DD-RSH-CAM's gap was always wider than the measured one, by 0.7 eV on average. So this gap may be too wide, and levels may lie nearer one edge or both than is given.", "The remaining notes are on the crystal's structure and ground state.", "The gap in r²SCAN is typically 20 to 30% too narrow, by our tests."], "caution": "Some of these results are doubtful; see the notes after them.", "structure": {"cell": {"a": 5.441, "c": 14.524}, "sites": [["Sc", "4c", 0, 0, 0.1448], ["In", "4d", "1/3", "2/3", 0.0233], ["In", "4d", "1/3", "2/3", 0.3096], ["O", "6f", 0.2903, 0, 0.25], ["O", "12g", 0.0359, 0.3604, 0.9161]], "relaxed_in": "r²SCAN", "starting_structure": "a calculated one from the Alexandria database"}, "values": {"host_band_gap_eV": 5.05, "stable_charges": null, "transition_levels": [{"charges": "+1/0", "above_valence_band_eV": null, "below_conduction_band_eV": null}]}, "ground_state": {"method": "r²SCAN", "program": "our DFT code", "energy_above_hull_meV_per_atom": 41, "magnetic_order": "none"}, "notes_on_the_results": {"notes": ["VASP then ran DD-RSH-CAM on three of the defect's structures and on the perfect cell, with the atoms held. Those are the states that were stable in r²SCAN or might become so, and the hybrid hasn't tested any other charge. The valence-band top is the perfect cell's highest level, moved by r²SCAN's step from its k-point to the true top, and the gap of 5.1 eV is DD-RSH-CAM's by our DFT code. DD-RSH-CAM's share of exact exchange falls from 100% at short range to 23% at long range, which is the inverse of the crystal's electronic permittivity, and is half way between at 0.3 Å.", "The study in r²SCAN has these doubts. A hole traps itself beside it by 0.30 eV, and in the perfect crystal by 0.29 eV, so the defect hardly binds it, and the energy and levels at a charge of +1 aren't counted. The hybrid ran only on its structures, so a level beside a charge of +1 isn't settled here either.", "As the Fermi level rises through the gap, the defect's charge seems to go from +1 to 0. (+1/0) isn't settled, and came out 1.00 eV above the valence-band top and 4.05 eV below the conduction-band bottom. No negative state was found to be stable in the gap.", "Counting from the valence-band top, the study from r²SCAN's energies, in HSE06's gap of 4.0 eV, has (+1/0) at 0.30 eV. That puts (+1/0) 3.71 eV below HSE06's conduction-band bottom. That study's energy at a charge of +1 isn't plain r²SCAN's, whose self-interaction tends to spread a carrier. The trapped hole's energy is taken from its orbital, as calculated in the same structure without that carrier. Not all of that study's levels are settled.", "At a charge of 0, it has 6 O at 2.11 to 2.25 Å, where Sc had 6 O at 2.07 to 2.20 Å. At a charge of +1, with one unpaired electron and 75% of the atoms' spin on one O, it has 6 O at 2.07 to 2.45 Å, where Sc had 6 O at 2.07 to 2.20 Å.", "At a charge of +2, DD-RSH-CAM leaves a force of 1.8 eV/Å, net of any in the perfect cell, on an atom of a localised state that misses being stable by 0.45 eV, so that state might gain up to some tenths of an eV by relaxing. With self-interaction taken out, the study in r²SCAN traps a hole 0.30 eV from the valence-band top, at a charge of +1. Methods can differ by half an eV or more on such a carrier, even on one structure."]}, "run_times": {"this_property": ["Our DFT code, r²SCAN DFPT permittivity and Born charges with their ground state (30 atoms, 36 k-points, further k-points of its own for the field's response): 37 s on 16 vCPUs (AMD EPYC).", "Our DFT code, RPA@r²SCAN dielectric matrix at one q-point with its ground state (30 atoms, 4 k-points, 1,553 empty bands, 150 eV screening cutoff): 59 s on 16 vCPUs (AMD EPYC).", "Our DFT code, DD-RSH-CAM single point (30 atoms, 36 k-points): 61 s on 16 vCPUs (Intel Xeon 6975P-C).", "Our DFT code, DD-RSH-CAM's screened stand-in single point with band energies (30 atoms, 36 k-points, bands at 2 k-points): 2.9 min on 16 vCPUs (Intel Xeon).", "Our DFT code, r²SCAN single point (30 atoms, 36 k-points): 14 s on 4 vCPUs (Intel Xeon).", "Our DFT code, HSE06 single point with band energies (30 atoms, 36 k-points, bands at 2 k-points): 3.5 min on 16 vCPUs (Intel Xeon).", "Our DFT code, r²SCAN single point with band energies (30 atoms, 54 k-points, bands at 4 k-points): 11 s on 4 vCPUs (Intel Xeon 6975P-C).", "Our DFT code, r²SCAN DFPT Γ-point phonons, permittivity and Born charges with their ground state (30 atoms, 36 k-points, further k-points of its own for the field's response): 2.0 min on 16 vCPUs (Intel Xeon).", "pydefect, finite-size charge corrections, 21 runs: 2 to 7 s each on 4 vCPUs (AMD EPYC), summing to 62 s.", "Its runs, timed or not, include those on the perfect crystal, and the semilocal search for the defect's structures."]}}